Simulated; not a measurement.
{"formula": "ZrCrZn11", "space_group": "C2/m", "property": "electric field gradients and quadrupole couplings", "method": {"name": "r²SCAN", "program": "dft", "known_error": "In our tests on 74 crystals, none a known magnet or with a U, 83 quadrupole couplings lay typically 10% from the measured ones, but small ones can be far off, and in four salts with nearly degenerate d orbitals Fe's Mössbauer splittings were mostly 1.6 to 3 times too large."}, "notes": ["The gradients are for atoms at rest. Vzz is the tensor's principal value of largest size. A coupling is the size of eQVzz/h, for the isotope's tabulated quadrupole moment Q (Stone, IAEA, INDC(NDS)-0833, 2021). A site's number counts its element's sites in the structure's order.", "The gradients are those of the magnetic state, whose order, uneven filling of the orbitals or slight distortion can give a site a gradient or an asymmetry that the structure's symmetry forbids. Where it makes a site's atoms differ, the largest is given. An NQR line leaves out the hyperfine field of that order, which would split it.", "The remaining notes are on the crystal's structure and ground state.", "r²SCAN puts the magnetic metals Cr, Fe and Co too low in energy beside many of their compounds, so one that has been made can seem unstable, most of all where that element is among its competing phases.", "r²SCAN can give a metal moments that are too large, or that the real one lacks, and can choose the wrong order."], "caution": "Some of these results are doubtful; see the notes after them.", "structure": {"cell": {"a": 5.147, "b": 12.188, "c": 6.623, "beta": 112.05}, "sites": [["Zr", "2a", 0, 0, 0], ["Cr", "2c", 0, 0, 0.5], ["Zn", "2d", 0, 0.5, 0.5], ["Zn", "4e", 0.25, 0.25, 0], ["Zn", "8j", 0.1052, 0.3933, 0.2119], ["Zn", "8j", 0.1669, 0.1751, 0.3493]], "relaxed_in": "r²SCAN", "starting_structure": "a calculated one from the Alexandria database"}, "values": {"sites": {"Zr": {"Vzz_1e21_V_per_m2": -4.94, "asymmetry": 0.47, "isotope": "91Zr", "quadrupole_coupling_size_MHz": 21.0, "highest_NQR_line_MHz": 6.06}, "Cr": {"Vzz_1e21_V_per_m2": -1.11, "asymmetry": 0.8, "isotope": "53Cr", "quadrupole_coupling_size_MHz": 4.04, "highest_NQR_line_MHz": 2.23}, "Zn1": {"Vzz_1e21_V_per_m2": -4.81, "asymmetry": 0.6, "Vzz_axis": "towards a neighbouring Cr", "isotope": "67Zn", "quadrupole_coupling_size_MHz": 14.2, "highest_NQR_line_MHz": 4.01}, "Zn2": {"Vzz_1e21_V_per_m2": -1.86, "asymmetry": 0.96, "isotope": "67Zn", "quadrupole_coupling_size_MHz": 5.5, "highest_NQR_line_MHz": 1.46}, "Zn3": {"Vzz_1e21_V_per_m2": -2.77, "asymmetry": 0.86, "Vzz_axis": "along its bonds to Cr and Zn", "isotope": "67Zn", "quadrupole_coupling_size_MHz": 8.17, "highest_NQR_line_MHz": 2.21}, "Zn4": {"Vzz_1e21_V_per_m2": 3.99, "asymmetry": 0.32, "Vzz_axis": "at 90° to its shortest bond (to Zn)", "isotope": "67Zn", "quadrupole_coupling_size_MHz": 11.8, "highest_NQR_line_MHz": 3.47}}}, "ground_state": {"method": "r²SCAN", "program": "dft", "energy_above_hull_meV_per_atom": 57, "magnetic_order": "antiferromagnetic"}, "notes_on_the_results": {"notes": ["At Zn2, a coarser mesh of k-points changes the gradient by 5%.", "At Zr and Cr, a coarser mesh of k-points may change the gradient by up to a quarter, or by 0.04 × 10²¹ V/m² where it is small.", "Where the asymmetry is near 1, Vzz's sign and axis say little."]}, "run_times": {"this_property": ["r²SCAN single point with electric field gradients, 2 runs (26 atoms, spin-polarised): 44 s (144 k-points) and 2.4 min (280 k-points) on 16 vCPUs (AMD EPYC)."]}}